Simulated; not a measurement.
{"formula": "C10H40Mn2N10S6Sn2", "space_group": "P-1", "property": "Bader charges", "method": {"name": "r²SCAN+rVV10, with Bader's analysis of the density", "program": "our DFT code", "known_error": "In our tests on over 100 crystals, our DFT code's and VASP's mean charges of an element differed by 0.01 e in the median, and by about 0.3 e at most, in perchlorates, where our DFT code's match a calculation with all the electrons."}, "notes": ["Sites are numbered by element in the order of the structure's list, and are given only where an element's atoms differ by 0.05 e or more.", "A Bader charge is not an oxidation state: in a salt it's usually smaller, and in an alloy it also counts how the atoms share the space.", "Our own script averages the atoms' charges, and gives any maximum of the density on a bond between two like atoms of a non-metal or metalloid to those atoms.", "The values leave out spin–orbit coupling.", "The remaining notes are on the crystal's structure and ground state.", "Without a U, the gap in r²SCAN+rVV10 of a compound with moments on an open d shell can be several times too narrow.", "r²SCAN+rVV10 can choose the wrong magnetic order, or give one to a crystal that really has none."], "structure": {"cell": {"a": 8.962, "b": 9.592, "c": 10.294, "alpha": 115.36, "beta": 94.87, "gamma": 109.19}, "sites": [["N", "2i", 0.0423, 0.336, 0.3612], ["N", "2i", 0.1074, 0.6401, 0.2772], ["N", "2i", 0.2562, 0.218, 0.2011], ["N", "2i", 0.2802, 0.4096, 0.011], ["N", "2i", 0.388, 0.6099, 0.384], ["H", "2i", -0.0094, 0.608, 0.2885], ["H", "2i", 0.0284, 0.1531, 0.4327], ["H", "2i", 0.0354, 0.9261, 0.7622], ["H", "2i", 0.0755, 0.6739, 0.6519], ["H", "2i", 0.105, 0.429, 0.4683], ["H", "2i", 0.1106, 0.6783, 0.198], ["H", "2i", 0.1903, 0.7535, 0.5089], ["H", "2i", 0.2045, 0.1024, 0.1075], ["H", "2i", 0.2403, 0.0804, 0.3198], ["H", "2i", 0.2302, 0.9013, 0.4436], ["H", "2i", 0.2262, 0.4454, 0.9467], ["H", "2i", 0.2589, 0.2864, 0.9437], ["H", "2i", 0.3147, 0.303, 0.4302], ["H", "2i", 0.3793, 0.2615, 0.2108], ["H", "2i", 0.3798, 0.5979, 0.4776], ["H", "2i", 0.4382, 0.8068, 0.3318], ["H", "2i", 0.4819, 0.8775, 0.526], ["H", "2i", 0.4804, 0.6431, 0.1294], ["H", "2i", 0.4923, 0.597, 0.3605], ["H", "2i", 0.4881, 0.5264, 0.8645], ["Mn", "2i", 0.1537, 0.403, 0.193], ["Sn", "2i", 0.3334, 0.8153, 0.9225], ["C", "2i", 0.0544, 0.179, 0.3411], ["C", "2i", 0.2257, 0.1931, 0.3293], ["C", "2i", 0.2265, 0.7769, 0.419], ["C", "2i", 0.3963, 0.7781, 0.4179], ["C", "2i", 0.4583, 0.5102, 0.0627], ["S", "2i", 0.1045, 0.7817, 0.021], ["S", "2i", 0.3032, 0.5759, 0.7014], ["S", "2i", 0.4114, 0.0633, 0.8825]], "relaxed_in": "r²SCAN+rVV10", "starting_structure": "a measured one from the Crystallography Open Database"}, "values": {"mean_charges_e": {"N": -1.17, "H": 0.21, "Mn": 1.42, "Sn": 1.57, "C": 0.34, "S": -1.01}, "charges_of_unlike_sites_e": {"H1": 0.4, "H2": 0.0, "H3": 0.03, "H4": 0.39, "H5": 0.4, "H6": 0.42, "H7": 0.02, "H8": 0.4, "H9": 0.02, "H10": 0.01, "H11": 0.39, "H12": 0.39, "H13": 0.01, "H14": 0.4, "H15": 0.4, "H16": 0.02, "H17": 0.02, "H18": 0.02, "H19": 0.39, "H20": 0.05, "S1": -1.03, "S2": -1.04, "S3": -0.95}, "mean_basin_volumes_Å3": {"N": 13.4, "H": 5.3, "Mn": 11.1, "Sn": 18.1, "C": 7.8, "S": 34.9}}, "ground_state": {"method": "r²SCAN+rVV10", "program": "our DFT code", "energy_above_hull_meV_per_atom": 64, "magnetic_order": "antiferromagnetic"}, "notes_on_the_results": {"notes": ["The basins leave out 5% of the cell, where the density is under 0.001 electrons per bohr³."]}, "run_times": {"this_property": ["Our DFT code, r²SCAN+rVV10 single point with Bader charges (70 atoms, 64 k-points, spin-polarised): 3.8 min on 16 vCPUs (AMD EPYC)."]}}